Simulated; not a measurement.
{"formula": "La5ZnAl4", "space_group": "P4/mmm", "property": "optical response and colour of a metal", "method": {"name": "r²SCAN", "program": "dft", "known_error": "In our tests on 21 metals, its reflectance near 633 nm missed the measured one by 4 percentage points in the median, but by 19 to 28 in copper, TiN and AuAl₂, and in an earlier test by 38 in VN."}, "notes": ["The spectrum is that of independent particles, without local fields or spin–orbit coupling. The free electrons' damping isn't calculated, but taken as 0.1 eV. The transitions between bands are smeared by 0.1 eV, and their lifetimes, which would smooth peaks and dips, are left out.", "A reflectance is a flat surface's at normal incidence, and the colour is that of its mirror reflection in daylight. They and ε are means over polarisations. The film is free-standing and has that mean ε, and the sunlight is AM1.5G. The sphere is far smaller than the wavelength, and a value for a range is a mean over photon energy. The dip is the lowest clear local minimum from 390 to 750 nm, and its place is only rough.", "r²SCAN misplaces the f levels of La, so the transitions from or to them are unreliable.", "The lowest plasmon is taken as the first energy at which ε₁ rises through zero with an ε₂ under 2, or under 5 if that zero is sharp. The strongest peak of energy loss can lie far higher. Over 8 eV ε₁ often grazes zero, so the plasmon can be many eV wide, and another zero could have counted. Its energy hasn't been tested against measurement."], "structure": {"cell": {"a": 3.78, "c": 19.258}, "sites": [["La", "1a", 0, 0, 0], ["La", "2g", 0, 0, 0.2009], ["La", "2g", 0, 0, 0.4024], ["Zn", "1d", 0.5, 0.5, 0.5], ["Al", "2h", 0.5, 0.5, 0.1001], ["Al", "2h", 0.5, 0.5, 0.3029]], "relaxed_in": "r²SCAN", "starting_structure": "a calculated one from the Alexandria database"}, "values": {"unscreened_plasma_energy_of_free_electrons_eV": 3.04, "least_unscreened_plasma_energy_over_polarisations_eV": 2.88, "polarisation_of_plasmon_and_onset": "none, as they are those of the mean ε", "lowest_plasmon_eV": 11.94, "interband_onset_eV": null, "reflectance_percent": {"450 nm": 69, "550 nm": 59, "633 nm": 58, "650 nm": 59}, "permittivity_at_633_nm": {"ε1": -2.8, "ε2": 22}, "dip_in_reflectance": {"wavelength_nm": 600, "reflectance_percent": 56}, "interband_ε2": {"0.5 eV": 24, "0.75 eV": 18, "1 eV": 36, "1.25 eV": 48, "1.5 eV": 40, "2 eV": 22, "3 eV": 10, "5 eV": 4.5}, "plasmonic_quality_−ε1/ε2_at_633_nm": 0.12, "colour_CIELAB": {"L*": 81, "a*": 0, "b*": -8, "C*": 8}, "sunlight_absorbed_by_an_opaque_piece_percent": 39, "daylight_through_a_10_nm_film_percent": 17, "width_of_hyperbolic_range_eV": 0.0, "absorption_of_a_small_sphere_in_water_um2_per_um3": {"400 to 700 nm": 13, "700 to 1350 nm": 3.4}, "mean_interband_ε2_from_800_to_2500_nm": 34}, "ground_state": {"method": "r²SCAN", "program": "dft", "energy_above_hull_meV_per_atom": 71, "magnetic_order": "none"}, "notes_on_the_results": {"notes": ["The free electrons' plasma energy is 3.04 eV (3.1 across c and 2.9 along c). The mean ε₁ first rises through zero at 0.55 eV, but with an ε₂ of 27 that is too damped to count as a plasmon. The lowest zero that is sharp, or has little loss, is the plasmon at 11.94 eV.", "Up to 8 eV, the mean ε₂ of the transitions between bands has local peaks of 47 at 1.3 eV and 6.7 at 6.2 eV. It is already over 1 at 0.3 eV, the lowest energy that is looked at, so no onset is given. A clear window, in which it stays under 1 just above the plasmon, is looked for only where the plasmon lies under 5 eV.", "At 633 nm, depending on the polarisation, it reflects 59% across c and 55% along c, a contrast of 4 points.", "Between 0.5 and 5 eV, a small sphere of it in water absorbs with its most prominent peak at 4.36 eV, where its cross-section for each volume is 109 μm² per μm³ and ε is −2.5 + 3.6i for the polarisation that absorbs most. The sphere's plasmon needs ε₁ near −3.5 and a small ε₂.", "From 2.00 eV to 2.28 eV, ε₁ is negative for one polarisation and positive for another, and that is the widest of several such stretches. But to count as hyperbolic it has to be larger in size than ε₂ in both, and no such range is 0.05 eV wide. Within that stretch it comes nearest at 2.24 eV, where ε is −2.0 + 25i across c and 2.3 + 28i along c."]}, "run_times": {"this_property": ["r²SCAN single point with independent-particle optics (10 atoms, 256 k-points, 128-point k-mesh for the optics, 179 bands, k·p interpolation between the k-points): 2.0 min on 4 vCPUs (AMD EPYC)."]}}